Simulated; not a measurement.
{"formula": "YSF", "space_group": "P4/nmm", "property": "pair of antisites", "of": {"defect": "F and S on each other's sites", "charge": 0}, "method": {"name": "r²SCAN supercell, relaxed in a fixed cell", "program": "dft", "known_error": "It wasn't checked against measurement; in our tests larger cells changed it by up to 0.52 eV, and may change it by more where the two atoms aren't neighbours or leave their sites."}, "notes": ["Two nearby atoms of unlike elements, from among F and S, were exchanged in a supercell of 60 atoms that repeats every 10.9 Å, and all atoms were relaxed in the fixed cell.", "Only the neutral defect was calculated, though in a crystal with a gap a charged one may cost less.", "The remaining notes are on the crystal's structure and ground state.", "The gap in r²SCAN is typically 20 to 30% too narrow, by our tests."], "caution": "Some of these results are doubtful; see the notes after them.", "structure": {"origin_choice": 2, "cell": {"a": 3.777, "c": 6.822}, "sites": [["Y", "2c", 0.25, 0.25, 0.227], ["S", "2c", 0.25, 0.25, 0.6457], ["F", "2a", 0.75, 0.25, 0]], "relaxed_in": "r²SCAN", "starting_structure": "a calculated one from the Materials Project"}, "values": {"energy_to_exchange_two_nearby_atoms_eV": 2.23}, "ground_state": {"method": "r²SCAN", "program": "dft", "energy_above_hull_meV_per_atom": 0, "magnetic_order": "none"}, "notes_on_the_results": {"notes": ["The pair is F–S (3.07 Å), whose exchange takes 2.23 eV.", "The mean distance to the atoms that were nearest to each site goes from 2.56 to 2.73 Å with S on F's site (4 Y and 4 F, which end at 2.55 to 2.93 Å) and from 2.93 to 2.92 Å with F on S's site (5 Y, 1 S and 3 F, which end at 2.29 to 3.38 Å). Those atoms are each site's nearest before the swap, and needn't be so afterwards. The distances that shorten by 0.4 Å or more, to under 3.6 Å, are 2 F–Y from 2.81 to 2.29 Å, 1 F–S from 3.78 to 3.18 Å and 1 F–F from 3.07 to 2.54 Å. One F atom moves by 0.7 Å.", "The crystal's gap in r²SCAN is 1.77 eV, and the swap leaves no level deep in it, and no free electrons or holes.", "A learned potential (PET-OMat) gave DFT its first guess, and found no other low minimum by pushing the atoms around this pair, leaving aside any in which it goes back. The relaxation kept any symmetry that the pair has, which may be all that stops its atoms from going back.", "The remaining notes are on the crystal's structure and ground state.", "Only estimates put some other structures of this formula higher, so one may still be lower. They rest partly on a stored DFT result in the DFT code's r²SCAN, and partly on a structure that a learned potential relaxed, and DFT didn't."]}, "run_times": {"this_property": ["The learned potential PET-OMat, relaxations of a supercell with an antisite pair (60 atoms, 1 defect position): 33 s on 16 vCPUs (AMD EPYC).", "r²SCAN relaxation in a fixed cell, 2 runs (60 atoms, 2×2×2 k-mesh, 4 steps): 15 to 20 s each on 16 vCPUs.", "r²SCAN single point, 3 runs (60 atoms): from 28 s to 59 s (both of those: 2×2×2 k-mesh, spin-polarised) on 16 vCPUs, summing to 2.0 min.", "r²SCAN single point, 2 runs (6 atoms): 4 s (80 k-points) and 8 s (160 k-points) on 4 vCPUs (Intel Xeon).", "Together these used 50 vCPU-minutes.", "Its runs, timed or not, include those on the perfect crystal."]}}